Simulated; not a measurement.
{"formula": "Na2CaCeF8", "space_group": "I-4m2", "property": "effective masses", "method": {"name": "r²SCAN without spin–orbit coupling or phonons, as the bare bands' conductivity masses, averaged over each edge's carriers at 300 K", "program": "The DFT code and BoltzTraP2 26.3.1"}, "notes": ["A carrier's mass is the harmonic mean over directions.", "The distance to the next band is the least at one k-point, among the states within 0.1 eV of the edge.", "Values are capped at 50 mₑ. A heavier mass is only rough, and the interpolation's noise can make it far too light.", "Coordinates of k are in the reciprocal axes of the conventional cell.", "The remaining notes are on the crystal's structure and ground state.", "The gap of a halide in r²SCAN is typically 25 to 35% too narrow, by our tests."], "caution": "Some of these results are doubtful; see the notes after them.", "structure": {"cell": {"a": 5.447, "c": 10.839}, "sites": [["Na", "2a", 0, 0, 0], ["Na", "2c", 0, 0.5, 0.25], ["Ca", "2b", 0, 0, 0.5], ["Ce", "2d", 0, 0.5, 0.75], ["F", "16j", 0.2358, 0.2566, 0.628]], "relaxed_in": "r²SCAN", "starting_structure": "a calculated one from the Alexandria database"}, "values": {"electron_mass_mₑ": "over 50", "electron_masses_by_direction_mₑ": {"in the ab plane": "over 50", "along c": "over 50"}, "electron_density_of_states_mass_mₑ": "over 50", "conduction_bottom_at": "zone-boundary point k = (0.5, 0, 0.5)", "distance_to_the_next_conduction_band_eV": 0.0, "hole_mass_mₑ": 3.5, "hole_masses_by_direction_mₑ": {"in the ab plane": 4.5, "along c": 2.5}, "hole_density_of_states_mass_mₑ": 3.7, "effective_density_of_valence_states_at_300_K_per_cm3": 1.8e+20, "valence_top_at": "Γ", "distance_to_the_next_valence_band_eV": 0.06}, "ground_state": {"method": "r²SCAN", "program": "dft", "energy_above_hull_meV_per_atom": 0, "magnetic_order": "none"}, "notes_on_the_results": {"notes": ["Electrons, whose edge lies at the zone-boundary point k = (0.5, 0, 0.5): 130 mₑ in the ab plane and 350 along c, with a harmonic mean of 170. Their density-of-states mass, with all bands and valleys, is 78 mₑ. At the edge's own wavevector, the next band lies 0.02 eV higher. Among the states within 0.1 eV of the edge, that vertical distance falls to zero.", "The conduction band may be cerium's 4f, which r²SCAN misplaces."], "on_the_method": {"known_error": "We have no test on bands as narrow as its electrons' and holes', whose masses depend strongly on the functional, and whose real carriers often hop as small polarons."}}, "run_times": {"this_property": ["r²SCAN single point with band energies (12 atoms, 75 k-points, bands at 46 k-points): 16 s on 4 vCPUs (Intel Xeon).", "r²SCAN single point with band energies, 3 runs (12 atoms, 75 k-points): from 10 s (bands at 170 k-points) to 27 s (bands at 320 k-points) on 16 vCPUs (AMD EPYC), summing to 57 s.", "BoltzTraP2, band interpolation and Boltzmann transport (12 atoms, 13 bands, 180 irreducible k-points): 12 s on 4 vCPUs (AMD EPYC).", "Together these used 17 vCPU-minutes."]}}